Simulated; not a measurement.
{"formula": "Pd9CuSn2", "space_group": "P4/mmm", "property": "orbital make-up of the electronic states", "method": {"name": "r²SCAN, with Löwdin's projections of the states", "program": "our DFT code", "known_error": "In our tests on 61 crystals, our DFT code and VASP agreed within 0.05 eV on a centre and 1 point on a share nine times in ten, but another choice of orbitals often changes a share by 10 to 60% of itself, and typically moves a centre by 0.1 eV, or by 0.3 for an early metal's d and 0.7 for a metal's p."}, "notes": ["Our DFT code projects the states on free atoms' orbitals, made orthogonal by Löwdin's method, and our own script averages over energy, so counts and shares are approximate.", "A shell's centre is the mean energy of the middle 80% of its filled states, over all its element's atoms, and its marks are the means around their 10% and 90% points. Its count includes its share of the bonds, so a formally empty shell has one too.", "Energies are from the Fermi level, and states are counted down to −12 eV, or −17 for Sn 5s and Sn 5p. A shell may have gaps between its marks, so its centre is a mean and needn't be a level. Weight in a distant band can pull a mark far out, and the centre too.", "Densities of states are of both spins, and are converged to about 5%, except beside narrow peaks and in dips. Those at the Fermi level are averaged over about 0.1 eV, so beside a steep edge they take in its tail.", "The rest of the states lies in shells that aren't named, such as most elements' outer s, or in no orbital, as between the atoms. Most metals' empty p shells aren't projected on, so their neighbours' counts and shares take in part of that weight.", "These states are calculated without spin–orbit coupling, which would split Sn 5p."], "structure": {"cell": {"a": 3.986, "c": 11.649}, "sites": [["Pd", "1a", 0, 0, 0], ["Pd", "2e", 0, 0.5, 0.5], ["Pd", "2g", 0, 0, 0.3297], ["Pd", "4i", 0, 0.5, 0.1582], ["Cu", "1c", 0.5, 0.5, 0], ["Sn", "2h", 0.5, 0.5, 0.3255]], "relaxed_in": "r²SCAN", "starting_structure": "a calculated one from the Alexandria database"}, "values": {"filled_shells": {"Pd 4d": {"electrons_per_atom": 9.4, "centre_eV": -2.66, "lower_mark_eV": -4.6, "upper_mark_eV": -0.8}, "Cu 3d": {"electrons_per_atom": 9.8, "centre_eV": -2.04, "lower_mark_eV": -3.5, "upper_mark_eV": -0.9}, "Sn 5s": {"electrons_per_atom": 1.4, "centre_eV": -7.79, "lower_mark_eV": -9.5, "upper_mark_eV": -1.1}, "Sn 5p": {"electrons_per_atom": 2.4, "centre_eV": -4.24, "lower_mark_eV": -5.8, "upper_mark_eV": -1.4}}, "states_at_the_fermi_level_per_eV_per_atom": 0.81, "mean_states_per_eV_per_atom_in_ranges_from_the_fermi_level": {"−1.5 to 0 eV": 1.4, "−0.3 to 0 eV": 1.04, "0 to 0.3 eV": 0.53, "0 to 1.5 eV": 0.31}, "shares_at_the_fermi_level_percent": {"Pd 4d": 75, "Sn 5p": 6, "Cu 3d": 4, "Sn 5s": 3, "the rest": 13}, "states_at_the_fermi_level_per_eV_per_atom_of_its_element": {"Pd 4d": 0.81, "Cu 3d": 0.4, "Sn 5s": 0.15, "Sn 5p": 0.27}}, "ground_state": {"method": "r²SCAN", "program": "our DFT code", "energy_above_hull_meV_per_atom": 37, "magnetic_order": "none"}, "notes_on_the_results": {"notes": ["Within 1.5 eV of the Fermi level the density of states, per eV and atom and averaged over about 0.1 eV, is highest (2.18) at the lower end of that range. Within 1.5 eV of the Fermi level it is lowest (0.18) at +0.65 eV."]}, "run_times": {"this_property": ["Our DFT code, r²SCAN single point with density of states (12 atoms, 243 k-points, 1,734-point k-mesh for the density of states): 24 s on 16 vCPUs (AMD EPYC)."]}}